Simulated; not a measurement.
{"formula": "Zr2CuSb3", "space_group": "P-4m2", "property": "Mössbauer parameters", "of": {"nucleus": "121Sb"}, "method": {"name": "r²SCAN", "program": "dft", "known_error": "In our tests its isomer shifts missed 16 measured ones by 0.5 mm/s on average, and its quadrupole couplings missed 83 measured ones of various elements, three of them Sb's, by 10% in the median."}, "notes": ["The parameters are for atoms at rest. The coupling is eQVzz, for a tabulated quadrupole moment Q of −543 mb (Stone, IAEA, INDC(NDS)-0833, 2021). A site's number counts its element's sites in the structure's order.", "The isomer shift is against InSb, from the density at the nucleus by a straight line that is fitted to measured shifts. In our tests that line put InSb itself at +0.47 mm/s, and not at zero. How well it ranks similar crystals hasn't been tested.", "Spin–orbit coupling is left out, which can move the gradients at and beside Sb. In our tests it moved some heavy elements' by next to nothing, and Bi's in Bi₂Se₃ by over half."], "values": {"sites": {"Sb1": {"isomer_shift_mm_per_s": 1.06, "quadrupole_coupling_mm_per_s": 7.89, "Vzz_1e21_V_per_m2": -18.0, "asymmetry": 0, "Vzz_axis": "along c"}, "Sb2": {"isomer_shift_mm_per_s": 0.47, "quadrupole_coupling_mm_per_s": -3.68, "Vzz_1e21_V_per_m2": 8.39, "asymmetry": 0.64, "Vzz_axis": "along c (towards a neighbouring Zr)"}}, "mean_isomer_shift_mm_per_s": 0.67}, "structure": {"cell": {"a": 3.926, "c": 8.633}, "sites": [["Zr", "2g", 0, 0.5, 0.2634], ["Cu", "1a", 0, 0, 0], ["Sb", "1b", 0.5, 0.5, 0], ["Sb", "2g", 0, 0.5, 0.6232]], "relaxed_in": "r²SCAN", "starting_structure": "a measured one from the Crystallography Open Database"}, "ground_state": {"method": "r²SCAN", "program": "dft", "energy_above_hull_meV_per_atom": 65, "magnetic_order": "none"}, "notes_on_the_results": {"notes": ["By Löwdin's projections, Sb1's valence shell holds 1.61 s and 3.75 p electrons, of which the p orbital along the axis of Vzz holds 1.29 electrons, and the two across it 1.23 each on average; Sb2's valence shell holds 1.60 s and 3.60 p electrons, of which the p orbital along the axis of Vzz holds 1.18 electrons, and the two across it 1.21 each on average. These counts move charge from anions to cations, so they compare only between sites with like neighbours, and to about 0.03 electron. So small an imbalance says little about the gradient. In a few test crystals an s electron was worth about −19 mm/s of shift, and a p electron +1."]}, "run_times": {"this_property": ["r²SCAN single point with electric field gradients (6 atoms, 2,904 k-points): 33 s on 16 vCPUs (AMD EPYC).", "r²SCAN single point with electric field gradients (6 atoms, 1,440 k-points): 49 s on 4 vCPUs (Intel Xeon).", "r²SCAN single point (6 atoms, 648 k-points): 14 s on 4 vCPUs (AMD EPYC).", "Together these used 13 vCPU-minutes."]}}